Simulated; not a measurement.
{"formula": "Sc2InAl2", "space_group": "P4/mbm", "property": "Bader charges", "method": {"name": "r²SCAN, with Bader's analysis of the density", "program": "our DFT code", "known_error": "In our tests on over 100 crystals, our DFT code's and VASP's mean charges of an element differed by 0.01 e in the median, and by about 0.3 e at most, in perchlorates, where our DFT code's match a calculation with all the electrons."}, "notes": ["A Bader charge is not an oxidation state: in a salt it's usually smaller, and in an alloy it also counts how the atoms share the space.", "Our own script averages the atoms' charges, and gives any maximum of the density on a bond between two like atoms of a non-metal or metalloid to those atoms.", "Electrons between the atoms, as in an electride, count as an atom's unless the density has a maximum there."], "caution": "The crystal's structure or ground state is in some doubt; see the notes after the results.", "values": {"mean_charges_e": {"Sc": 1.32, "In": -0.63, "Al": -1.01}, "mean_basin_volumes_Å3": {"Sc": 12.8, "In": 28.3, "Al": 23.6}}, "structure": {"cell": {"a": 7.61, "c": 3.491}, "sites": [["Sc", "4g", 0.1774, 0.6774, 0], ["In", "2b", 0, 0, 0.5], ["Al", "4h", 0.3813, 0.8813, 0.5]], "relaxed_in": "r²SCAN", "starting_structure": "a calculated one from the Alexandria database"}, "ground_state": {"method": "r²SCAN", "program": "our DFT code", "energy_above_hull_meV_per_atom": 110, "magnetic_order": "none"}, "notes_on_the_results": {"notes": ["The remaining notes are on the crystal's structure and ground state.", "Started from a learned potential's guess instead, DFT relaxes the crystal into another form, with space group P4/mbm and 20.62 Å³ per atom, which is 23 meV per atom lower.", "Another structure of this formula, one from Alexandria in space group Cmmm, lies 95 meV per atom below the crystal."]}, "run_times": {"this_property": ["Our DFT code, r²SCAN single point with Bader charges (10 atoms, 448 k-points): 34 s on 4 vCPUs (Intel Xeon)."]}}